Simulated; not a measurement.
{"formula": "CaMnCoGe2", "space_group": "I-4m2", "property": "relaxed structure and formation energy", "method": {"name": "r²SCAN", "program": "dft", "known_error": "On magnetic metals in our tests, it missed measured formation enthalpies by 0.08 eV per atom and volumes by 2% on average. Its competing phases and elements may have used any of our builds. Put on one zero, their energies agreed within 0.13 meV per atom in nine of ten, but about one magnetic run in fifty ended in another state."}, "notes": ["A learned potential took the relaxation's first steps, and DFT finished it. No distortion of lower symmetry was looked for, except any that an order of spins or orbitals brings, so the crystal may be unstable against one.", "The hull is built from a list of measured and predicted phases of these elements, in the same method. Most of those were relaxed by a learned potential and then loosely by DFT, which in a few left the potential's cell as it was.", "In our tests the cohesive energies of 22 transition metals missed by 0.4 eV per atom on average, and a compound carries its elements' errors in proportion.", "The states at the Fermi level are averaged over about 0.1 eV.", "Our list of phases has no other structure of this formula, so none was compared.", "r²SCAN puts the magnetic metals Cr, Fe and Co too low in energy beside many of their compounds, so one that has been made can seem unstable, most of all where that element is among its competing phases. In our tests, the formation energies of CoSb, Co₂P, Zr₂Co, HfCo₂, FeGe, FeSi and Cr₃Si lay about 0.1 to 0.2 eV per atom above measured ones, but those of Pt's alloys with Cr or Fe (CrPt₃, FePt, FePt₃ and Fe₃Pt) lay about as far below.", "r²SCAN can give a metal moments that are too large, or that the real one lacks, and can choose the wrong order."], "values": {"formation_energy_eV_per_atom": -0.425, "energy_above_hull_meV_per_atom": 48, "cohesive_energy_eV_per_atom": 3.98, "band_gap_eV": 0.0, "states_at_fermi_level_per_eV_per_atom": 0.32, "unenhanced_sommerfeld_coefficient_mJ_per_K2_per_mol_of_atoms": 0.77, "density_g_per_cm3": 5.74, "volume_Å3_per_atom": 17.33, "magnetic_order": "ferrimagnetic", "kind_of_order_is_decided_in_this_method": true, "net_moment_μB_per_formula_unit": 2.3, "dimensions_of_bonding": 3, "is_polar": false, "nearest_neighbours_Å": {"Co–Ge": 2.42, "Mn–Ge": 2.42, "Ca–Ge": 3.15}, "neighbours": {"Ca": "8 Ge at 3.15 Å, 4 Mn at 3.32 Å and 4 Co at 3.32 Å", "Mn": "4 Ge at 2.42 Å, 4 Co at 2.87 Å and 4 Ca at 3.32 Å", "Co": "4 Ge at 2.42 Å, 4 Mn at 2.87 Å and 4 Ca at 3.32 Å", "Ge": "2 Mn at 2.42 Å, 2 Co at 2.42 Å, 1 Ge at 2.60 Å and 4 Ca at 3.15 Å"}, "lowest_mixture_of_other_formulas": [{"formula": "Co2MnGe", "space_group": "Fm-3m", "share_of_atoms": 0.4, "formation_energy_eV_per_atom": -0.272, "structure_is_from": "the Materials Project"}, {"formula": "CaMn2Ge2", "space_group": "I4/mmm", "share_of_atoms": 0.25, "formation_energy_eV_per_atom": -0.516, "structure_is_from": "the Materials Project"}, {"formula": "CaGe", "space_group": "Cmcm", "share_of_atoms": 0.2, "formation_energy_eV_per_atom": -0.757, "structure_is_from": "the Materials Project"}, {"formula": "CaGe2", "space_group": "R-3m", "share_of_atoms": 0.15, "formation_energy_eV_per_atom": -0.56, "structure_is_from": "the Materials Project"}], "energy_above_that_mixture_meV_per_atom": 48}, "structure": {"cell": {"a": 4.064, "c": 10.492}, "sites": [["Ca", "2a", 0, 0, 0], ["Mn", "2c", 0, 0.5, 0.25], ["Co", "2d", 0, 0.5, 0.75], ["Ge", "4e", 0, 0, 0.376]], "relaxed_in": "r²SCAN", "before_relaxation": {"source": "a calculated one from the Alexandria database", "space_group": "I-4m2", "cell": {"a": 3.998, "c": 10.627}, "sites": [["Ca", "2a", 0, 0, 0], ["Mn", "2c", 0, 0.5, 0.25], ["Co", "2d", 0, 0.5, 0.75], ["Ge", "4e", 0, 0, 0.3747]]}}, "notes_on_the_results": {"notes": ["The formation energy is relative to fcc Ca, antiferromagnetic δ-Mn (lower in r²SCAN than its usual form), ferromagnetic fcc Co (lower in r²SCAN than its usual form) and diamond Ge."]}, "run_times": {"relaxation_and_ground_state": ["The learned potential PET-OMat, first guess at the structure, which DFT may not use (5 atoms): 12 s on 4 vCPUs (AMD EPYC).", "r²SCAN single point (5 atoms, 128 k-points, spin-polarised): 89 s on 4 vCPUs (AMD EPYC).", "r²SCAN relaxation (5 atoms, 512 k-points, spin-polarised, 6 steps): 25 s on 4 vCPUs (AMD EPYC).", "r²SCAN relaxation, 3 runs (spin-polarised): from 15 s (10 atoms, 256 k-points, 6 steps) to 53 s (20 atoms, 120 k-points, 7 steps) on 16 vCPUs (AMD EPYC), summing to 91 s.", "r²SCAN single point, 9 runs (spin-polarised): from 12 s (5 atoms, 512 k-points, light settings) to 34 s (10 atoms, 486 k-points) on 4 vCPUs (AMD EPYC), summing to 3.1 min.", "r²SCAN single point, 4 runs (spin-polarised, light settings): from 13 s (10 atoms, 288 k-points) to 21 s (20 atoms, 128 k-points) on 16 vCPUs (AMD EPYC), summing to 67 s.", "r²SCAN single point with band energies (5 atoms, 972 k-points, bands at 210 k-points, spin-polarised): 18 s on 16 vCPUs (AMD EPYC).", "Together these used 68 vCPU-minutes."]}}